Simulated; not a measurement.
{"formula": "As2P", "space_group": "P1", "property": "spin–orbit splittings at the band edges", "method": {"name": "r²SCAN with spin–orbit coupling", "program": "dft", "known_error": "In our tests on 11 semiconductors with no atom heavier than tellurium, r²SCAN's split-off energies were typically 5% under the measured ones (in Carrier and Wei, arXiv:cond-mat/0403409), while its gaps are usually too narrow, and its spin splittings have had only one test against measurement (Sakano et al., arXiv:1205.3005)."}, "notes": ["The bands, and so the gap, were made self-consistent with spin–orbit coupling, with no atom moved.", "Coordinates of k are in the reciprocal axes of the conventional cell."], "structure": {"cell": {"a": 5.046, "b": 5.837, "c": 5.847, "alpha": 110.35, "beta": 106.21, "gamma": 107.22}, "sites": [["As", "1a", 0, 0, 0], ["As", "1a", 0.1992, 0.8985, 0.6466], ["As", "1a", 0.4364, 0.4371, 0.3532], ["As", "1a", 0.7426, 0.1939, 0.473], ["P", "1a", 0.2568, 0.5302, 0.6934], ["P", "1a", 0.7166, 0.2312, 0.879]], "relaxed_in": "r²SCAN", "starting_structure": "a calculated one from the Alexandria database"}, "values": {"r²SCAN_gap_without_the_coupling_eV": 0.76, "r²SCAN_gap_with_the_coupling_eV": 0.73, "valence_top_at": "near k = (−0.5, 0.5, 0.49)", "conduction_bottom_at": "near k = (0.06, 0.24, 0.19)", "valence_spin_splitting_meV": 18, "valence_spin_splitting_coefficient_α_eV_Å": 0.63, "conduction_spin_splitting_meV": 4}, "ground_state": {"method": "r²SCAN", "program": "dft", "energy_above_hull_meV_per_atom": 65, "magnetic_order": "none"}, "notes_on_the_results": {"notes": ["Without the coupling, neither edge is a threefold level that lies clear of the other bands, so no split-off energy is given.", "Spins at the valence edge: the band's two branches lie 18 meV apart. The edge lies 0.015 Å⁻¹ from the zone-boundary point k = (−0.5, 0.5, 0.5), where time reversal makes them meet, and 5.3 meV higher than the band there. Near that point they part by 2αk, with a linear coefficient α of 0.63 eV Å roughly along [2 2 3] and next to nothing across it. The spins keep mostly to one axis, roughly along [1 0 0]. Their component along it makes up 100% of their squared length, with each direction of k weighted by its splitting squared. Rashba's pattern makes up 52% of the spins' squared length, with the same weights.", "Spins at the conduction edge: the band's two branches lie 3.6 meV apart. The edge is a valley away from the k-points at which time reversal makes them meet, so it has no linear coefficient. Of such points the band comes nearest to the edge at the zone-boundary point k = (−0.5, 0.5, 0.5), 81 meV higher, near which its branches part by 2αk, with α of 0.24 eV Å roughly along [2 3 3], 0.10 roughly along [1 0 0], and next to nothing at right angles to both.", "The remaining notes are on the crystal's structure and ground state.", "Another structure of this formula, one from Alexandria in space group Cm, whose strongest bonds, judged by their lengths, form layers, lies 21 meV per atom below the crystal.", "At its size, the gap in r²SCAN is typically 20 to 40% too narrow, by our tests, and can be under half the real one."]}, "run_times": {"this_property": ["r²SCAN+SOC single point with band energies (6 atoms, 120 k-points, with a search for the band edges over many further k-points): 46 s on 16 vCPUs (Intel Xeon)."]}}